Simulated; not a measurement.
{"formula": "C2H7N7", "space_group": "Pnma", "property": "relaxed structure and formation energy", "method": {"name": "r²SCAN+rVV10", "program": "dft", "known_error": "On molecular and organic crystals with hydrogen in our tests, none with a Hubbard U, it put 14 formation energies 0.1 eV per atom below their measured enthalpies, and made volumes 5% too small, on average. Its competing phases and elements may have used any of our builds. Put on one zero, their energies agreed within 0.13 meV per atom in nine of ten, but about one magnetic run in fifty ended in another state."}, "notes": ["The hull is built from a list of measured and predicted phases of these elements, in the same method. Most of those were relaxed by a learned potential and then loosely by DFT, which in a few left the potential's cell as it was.", "The formation energy leaves out zero-point energy, which matters with so much hydrogen, and in our tests those of compounds rich in N–H bonds lay 0.06 to 0.19 eV per atom below their measured enthalpies.", "The cohesive energy is relative to free atoms, and not to free molecules.", "An organic compound can lie far above the hull and still keep, since its bonds change only over high barriers.", "The groups are judged by their atoms' distances, and leave out bonds to metals.", "A label such as C1 counts that element's sites, in the structure's order.", "The formation energy is relative to graphite, H₂ molecules and N₂ molecules.", "Our list of phases has no other structure of this formula, so none was compared.", "In a crystal of molecules, the gap in r²SCAN+rVV10 was typically 35 to 45% narrower than by G₀W₀ in our tests."], "values": {"formation_energy_eV_per_atom": -0.051, "energy_above_hull_meV_per_atom": 190, "cohesive_energy_eV_per_atom": 4.13, "band_gap_eV": 5.17, "gap_is_direct": true, "least_direct_gap_eV": 5.17, "density_g_per_cm3": 1.4, "volume_Å3_per_atom": 9.55, "magnetic_order": "none", "covalent_groups_of_non_metals_per_formula_unit": {"C2H7N2": 1, "N5": 1}, "dimensions_of_bonding": 0, "is_polar": false, "nearest_neighbours_Å": {"H–N": 1.02, "C–H": 1.09, "C–N": 1.31, "N–N": 1.31}, "neighbours": {"C1": "3 H at 1.09 Å and 1 C at 1.49 Å", "C2": "2 N at 1.31 Å (122° apart) and 1 C at 1.49 Å", "H1 and H6": "1 C at 1.09 Å", "H2, H3 and H5": "1 N at 1.02 Å, facing 1 N at 1.89 to 1.92 Å (N–H···N 162 to 179°)", "H4": "1 N at 1.02 Å, facing 1 N at 2.00 Å (N–H···N 161°)", "N1 and N2": "2 H at 1.02 Å (119 to 121° apart) and 1 C at 1.31 Å", "N3, N4, N5, N6 and N7": "2 N at 1.31 to 1.32 Å (107 to 109° apart)"}, "lowest_mixture_of_other_formulas": [{"formula": "C3H6N6", "space_group": "P2_1/c", "share_of_atoms": 0.625, "formation_energy_eV_per_atom": -0.23}, {"formula": "NH3", "space_group": "P2_13", "share_of_atoms": 0.25, "formation_energy_eV_per_atom": -0.365, "structure_is_from": "the Materials Project"}, {"formula": "N2", "space_group": "P4_2/mnm", "share_of_atoms": 0.125, "formation_energy_eV_per_atom": -0.047, "structure_is_from": "the Materials Project"}], "energy_above_that_mixture_meV_per_atom": 190}, "measured": ["Measured at 273 K: a = 13.629 Å, b = 6.600 Å and c = 7.467 Å (Wang et al., CrystEngComm, 2024; COD 7248936). The relaxed volume is 9.0% smaller. In the measured cell, the relaxed fractional coordinates put every atom but H within 0.10 Å of its measured place, and every H within 0.27 Å. A measured place of H is often rough, above all where it was found with X-rays, which hardly see H and put it too near the atom that it is bonded to.", "Measured: volume 10.49 Å³/atom (273 K, diffraction)."], "structure": {"cell": {"a": 13.314, "b": 6.168, "c": 7.444}, "sites": [["C", "4c", 0.0141, 0.25, 0.1562], ["C", "4c", 0.0879, 0.25, 0.3066], ["H", "4c", 0.0514, 0.25, 0.0263], ["H", "4c", 0.1021, 0.25, 0.5791], ["H", "4c", 0.2077, 0.25, 0.1401], ["H", "4c", 0.2359, 0.25, 0.3731], ["H", "4c", 0.4783, 0.25, 0.0039], ["H", "8d", 0.0338, 0.6068, 0.8344], ["N", "4c", 0.0539, 0.25, 0.4722], ["N", "4c", 0.1846, 0.25, 0.2711], ["N", "4c", 0.2186, 0.25, 0.7319], ["N", "4c", 0.2542, 0.25, 0.8966], ["N", "4c", 0.2954, 0.25, 0.62], ["N", "4c", 0.3527, 0.25, 0.8862], ["N", "4c", 0.3786, 0.25, 0.7152]], "relaxed_in": "r²SCAN+rVV10", "before_relaxation": {"source": "a measured one from the Crystallography Open Database", "space_group": "Pnma", "cell": {"a": 13.629, "b": 6.6, "c": 7.467}, "sites": [["C", "4c", 0.0179, 0.25, 0.1648], ["C", "4c", 0.0894, 0.25, 0.3149], ["H", "4c", 0.05, 0.25, 0.061], ["H", "4c", 0.0977, 0.25, 0.5663], ["H", "4c", 0.2027, 0.25, 0.1698], ["H", "4c", 0.225, 0.25, 0.3651], ["H", "4c", 0.4949, 0.25, 0.0014], ["H", "8d", 0.0204, 0.637, 0.834], ["N", "4c", 0.057, 0.25, 0.4783], ["N", "4c", 0.1829, 0.25, 0.2792], ["N", "4c", 0.221, 0.25, 0.7439], ["N", "4c", 0.2591, 0.25, 0.9049], ["N", "4c", 0.2934, 0.25, 0.6283], ["N", "4c", 0.3541, 0.25, 0.8878], ["N", "4c", 0.3755, 0.25, 0.7165]]}}, "notes_on_the_results": {"notes": ["DFT reaches this structure both by itself and after a learned potential has taken the relaxation's first steps. No distortion of lower symmetry was looked for, except any that an order of spins or orbitals brings, so the crystal may be unstable against one.", "Its volume ends 9% smaller and its cell's b ends 7% shorter than in the measured structure from which it began. The calculation leaves out thermal and zero-point expansion.", "The strongest bonds, judged by their lengths, form separate C₂H₇N₂ and N₅ groups, and the shortest contact between those is H–N at 1.89 Å. Between atoms other than H it is N–N at 2.88 Å.", "No moments survive from a start with parallel spins.", "The band gap is direct, at the zone-boundary point k = (0, 0, 0.5). Here k is in the reciprocal axes of the conventional cell."]}, "run_times": {"relaxation_and_ground_state": ["The learned potential PET-MAD, first guess at the structure, which DFT may not use (64 atoms): 25 s on 4 vCPUs (AMD EPYC).", "r²SCAN+rVV10 single point, 2 runs (64 atoms, 18 k-points, spin-polarised): 11 to 12 s each on 16 vCPUs (AMD EPYC).", "r²SCAN+rVV10 relaxation, 4 runs (64 atoms): from 12 s (64 k-points, 2 steps) to 21 s (18 k-points, 12 steps) on 16 vCPUs, summing to 67 s.", "r²SCAN+rVV10 single point with band energies, 3 runs (64 atoms, 18 k-points): from 7 s (bands at 7 k-points) to 21 s (bands at 48 k-points) on 16 vCPUs, summing to 43 s.", "Together these used 37 vCPU-minutes."]}}